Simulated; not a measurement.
{"formula": "K2UBr2Cl4", "space_group": "C2/m", "property": "Bader charges", "method": {"name": "r²SCAN+U (U = 1 eV on uranium), with Bader's analysis of the density", "program": "our DFT code", "known_error": "In our tests on over 100 crystals, our DFT code's and VASP's mean charges of an element differed by 0.01 e in the median, and by about 0.3 e at most, in perchlorates, where our DFT code's match a calculation with all the electrons."}, "notes": ["A Bader charge is not an oxidation state: in a salt it's usually smaller, and in an alloy it also counts how the atoms share the space.", "Our own script averages the atoms' charges, and gives any maximum of the density on a bond between two like atoms of a non-metal or metalloid to those atoms.", "The values leave out spin–orbit coupling.", "The remaining notes are on the crystal's structure and ground state.", "The ground state's moments on uranium are the spins alone, without the orbital moments that spin–orbit coupling brings. The real moments on uranium, and their order, may be quite different, or they may vanish.", "In our tests on UO₂, CeO₂ and CeF₃, the gap in r²SCAN+U was about 1 to 3 eV too narrow (against the measured gaps in Chen and Kaltsoyannis, J. Phys. Chem. C 126, 11426, 2022; Lukens et al., Chemical Science, 2023; and Itoh et al., Journal of Luminescence, 2009).", "With spin–orbit coupling a gap in r²SCAN+U is usually too narrow, so it needn't be nearer the real one than the gap without.", "r²SCAN+U can choose the wrong magnetic order, or give one to a crystal that really has none."], "caution": "The crystal's structure or ground state is in some doubt; see the notes after the results.", "values": {"mean_charges_e": {"K": 0.89, "U": 2.37, "Br": -0.69, "Cl": -0.69}, "mean_basin_volumes_Å3": {"K": 23.4, "U": 19.1, "Br": 43.5, "Cl": 36.0}}, "structure": {"cell": {"a": 13.25, "b": 7.296, "c": 7.614, "beta": 124.4}, "sites": [["K", "4i", 0.2443, 0, 0.7761], ["U", "2a", 0, 0, 0], ["Br", "4i", 0.2472, 0, 0.3471], ["Cl", "8j", 0.0558, 0.2495, 0.8208]], "relaxed_in": "r²SCAN+U (U = 1 eV on uranium)", "starting_structure": "a calculated one, made by putting other elements into a structure from the Materials Project or the Crystallography Open Database and relaxing it with the learned potential PET-OMat"}, "ground_state": {"method": "r²SCAN+U", "program": "our DFT code", "energy_above_hull_meV_per_atom": 12, "magnetic_order": "ferromagnetic", "kind_of_order_is_decided_in_this_method": false}, "notes_on_the_results": {"notes": ["The basins leave out 2% of the cell, where the density is under 0.001 electrons per bohr³.", "The remaining notes are on the crystal's structure and ground state.", "The magnetic order is undecided, since the lowest states are too close to rank with confidence. The spins lie 7.3 Å or more apart and hardly couple, so they would be paramagnetic at all but the lowest temperatures."]}, "run_times": {"this_property": ["Our DFT code, r²SCAN+U single point with Bader charges (9 atoms, 128 k-points, spin-polarised): 42 s on 16 vCPUs (Intel Xeon)."]}}